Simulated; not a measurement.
{"film": "amorphous SiOCN with 11% H", "gas": "CO₂", "method": "Plane-wave PAW DFT in VASP 6.6.1, at Γ, in fixed periodic cells with one neutral molecule or atom of the gas. The learned potential PET-MAD-S 1.6, with D3, proposed the sites and paths, and chose the optimiser's steps. Any structure here was then relaxed on r²SCAN+rVV10's own forces, with a cutoff of 400 eV and VASP's standard PAW datasets for most non-metals. Those settings also gave the vibrations, and leave multiple bonds such as N₂'s about 1% too long. Energies are single points at those structures, with more accurate datasets and a cutoff of 600 eV, in r²SCAN+rVV10, rev-vdW-DF2, PBE0-D3(BJ) and r²SCAN. The last lacks long-range dispersion, and any of them may prefer another site or path than the first's. Spin is assumed to be absent. Energies have no zero-point or thermal term, unless they say so.", "cells": "The film is modelled by 5 periodic cells, with no surface, which were chosen from 12 for a low energy and a wide gap. Each was built from chosen groups, with no dangling bond, by Wooten, Winer and Weaire's bond switching on our own rough springs, at a chosen 2.25 g/cm³, so its chemistry is assumed, and a deposited film has more defects. The learned potential PET-MAD-S 1.6 then relaxed each, with or without a brief anneal, and kept whichever of 40 or more local disturbances lowered it, and r²SCAN+rVV10 relaxed it to zero stress. This case tried 5 of them, with their atoms relaxed again in VASP.", "check_against_measurements": "This case has no verdict of its own. r²SCAN+rVV10's medians, with zero-point energy, were compared with measurements by marks that were set beforehand. Plain, melt-quenched amorphous SiO₂ passes, against silica glass. For He, Ne, H₂, O₂, Ar and N₂ the barriers to diffusion are off by 0.11 eV (14%) on average, and the permeabilities, at 200 to 1,000 °C, by a factor of 5. With Kr too, the permeabilities' activation energies are off by 0.16 eV (19%). Ar's barriers are too high, and O₂'s and N₂'s too low. SiO₂ of ordinary density that was built by bond switching is too open: its permeabilities are about 30 times too high, and their activation energies just miss their mark of 25%. A looser set of four barriers to diffusion, whose real films may differ from these cells, is off by 44%, and misses its mark of 35%. He's in amorphous ZrSiO₄ is within 1%, and water's is too low by under 10% in SiO₂ and by about a quarter in porous SiCOH, but H₂'s in hydrogenated carbon is six times too high. Against membranes that probably have pores or defects, with no mark, the activation energies of He and H₂ in SiC:H are six to eight times too high, and in the most methylated SiCOH, He's is about 20% too high and CO₂'s a third of the measured one. So a deposited film may pass a gas far more easily than these cells do.", "known_errors": "These are of the barrier to permeation in r²SCAN+rVV10, with percentages of the values' mean size. A case's cells scatter by 0.42 eV (37%) on average, as a standard deviation, so a median of five is itself rough. In cells of 22 films, nearly all of light elements, eight k-points or single points in a second code (our DFT code) each moved it by under 0.01 eV (under 1%) on average. Relaxing at the final settings moved it by 0.02 eV (1%), mostly through one cell that fell by a fifth. In the learned potential, eight copies of the cell with one molecule lowered it by 0.04 eV (3%) on average, and by up to 0.12 eV, in the 20 that converged. A harder search from another seed gave the same value, to 0.03 eV, in 24 of 28 cells, a lower one in two, a higher one in one, and no path in one. ", "film_alone": {"atoms_in_a_cell": {"Si": 40, "O": 40, "N": 18, "C": 10, "H": 14}, "density_g_per_cm3": 2.34, "median_gap_at_Γ_eV": {"r²SCAN+rVV10": 4.68, "rev-vdW-DF2": 4.05, "PBE0-D3(BJ)": 6.46, "r²SCAN": 4.78}}, "definitions": "A cell's path is the lowest that was found on which the gas can go on without end, in any one direction, through the periodic film. A window is a narrow place between two voids, and a top is a maximum of the energy along a path. The barrier to permeation is the highest top's energy minus the free gas's, and is negative where the whole path lies below that. The barrier to diffusion is that top's energy minus the cell's lowest site's, for a gas that has come to equilibrium among the sites. The gas has to stay whole, with no new covalent bond, though it may bind to a metal's ion, and H₂O, NH₃, HF and H₂ to any cation. Nothing here includes pinholes, cracks, grain boundaries, pores wider than a cell or transport after a reaction, any of which can carry far more in a real film. The potential searched the windows, dropping any hop in which the gas reacts, and it alone shows that a path joins up. DFT converged those of its tops that could be the highest, and their rivals, and then relaxed to both sides of the highest. A ring is a loop of the film's bonds at that top. The gas is followed in straight lines from the top to the minima on both sides, and may cross the smallest ring well before or after the top, which counts only if that ring is still whole. A larger ring is also named if one was found around the gas at the top. A top's lowest vibration is taken for the one along the path, and is left out. The gas's vibrations are harmonic, with the film held. One whose force constant is negative or under 0.05 eV/Å² is listed as soft, and is raised to that wherever it's used. The film's strain energy is that of its atoms as they stand, with the gas taken away, minus the relaxed film's. Two of the film's atoms count as bonded up to 0.33 Å beyond their covalent radii's sum, but not a metal to a metal, Si or Ge, nor two cations that only share an edge. A bond is listed as broken or made only if their distance also changes by more than 0.5 Å.", "cells_with_a_value": 5, "doubts": ["Some of these results are doubtful; see the notes after them."], "median_barrier_to_permeation_eV": {"r²SCAN+rVV10": 0.58, "rev-vdW-DF2": 0.76, "PBE0-D3(BJ)": 0.68, "r²SCAN": 0.97}, "methods_with_dispersion_agree_on_that": {"on_the_sign": true, "spread_eV": 0.18, "as_a_percent_of_r²SCAN+rVV10's": 31}, "median_barrier_to_diffusion_eV": {"r²SCAN+rVV10": 1.12, "rev-vdW-DF2": 1.26, "PBE0-D3(BJ)": 1.2, "r²SCAN": 1.21}, "r²SCAN+rVV10's_medians_with_the_gas's_zero-point_energy_eV": {"permeation": 0.62, "diffusion": 1.14}, "rough_permeability": {"about": "By transition-state theory at each cell's highest top alone: (kT/h) × (q_top/q_gas) × exp(−E/kT) × L²/(3V) ÷ RT. E is the barrier to permeation with no zero-point energy, L the path's repeat and V the cell's volume. q_top is the partition function of the gas's vibrations there, less the lowest, and q_gas the free ideal gas's in a unit volume, both from the bottoms of their wells. Every method takes r²SCAN+rVV10's vibrations. For a dilute gas, the flux through a film is this times the difference in pressure, divided by the thickness. It leaves out other paths and tops, tunnelling, the film's own motion and any change in the film on heating. It's therefore uncertain by a power of ten at best, and by many where the barrier is high, the film is cold or the cells differ. At 25 °C the median cell's lowest site would be half full at about 1e3 Pa, above which the gas isn't dilute and this may not hold.", "median_log10_of_mol_per_m_s_Pa": {"25 °C": {"r²SCAN+rVV10": -26.4, "rev-vdW-DF2": -29.5, "PBE0-D3(BJ)": -28.1, "r²SCAN": -33.0}, "200 °C": {"r²SCAN+rVV10": -22.4, "rev-vdW-DF2": -24.4, "PBE0-D3(BJ)": -23.5, "r²SCAN": -26.6}, "400 °C": {"r²SCAN+rVV10": -20.4, "rev-vdW-DF2": -21.7, "PBE0-D3(BJ)": -21.1, "r²SCAN": -23.3}}, "r²SCAN+rVV10's_in_each_cell": {"25 °C": [-15.7, -26.4, -34.1, -15.4, -45.6], "200 °C": [-15.7, -22.4, -27.4, -15.5, -34.7], "400 °C": [-15.7, -20.4, -23.9, -15.4, -29.2]}}, "by_cell": {"cell 1": {"search": "The potential tried 71 windows and relaxed 14 hops among 16 sites, in 10,216 force calls. The path repeats after 11.7 Å. DFT was run at 3 of its 7 tops, and at 0 of rival paths.", "highest_top": {"energy_above_the_free_gas_eV": {"r²SCAN+rVV10": -0.05, "rev-vdW-DF2": 0.11, "PBE0-D3(BJ)": 0.04, "r²SCAN": 0.29}, "r²SCAN+rVV10": {"it_is": "a converged saddle", "zero-point_energy_above_the_free_gas's_eV": 0.04, "gas's_wavenumbers_per_cm": [130, 150, 180, 200, 610, 630, 1340, 2400], "gas's_bonds_Å": [1.168, 1.17], "nearest_contacts_Å": "C···H 2.35, C···O 2.45, O···H 2.65, O···O 2.72, O···H 2.75, O···O 2.85", "gas's_Bader_charge": -0.04, "from_its_centre_to_the_untouched_film's_nearest_atom_Å": 2.17, "film's_largest_move_Å": "H 0.20", "film's_strain_energy_eV": 0.09, "film's_bonds_changed": "none", "gas's_atoms_from_its_centre_Å": "C 0.01 0.00 0.01; O -1.00 0.32 0.52; O 0.99 -0.32 -0.53", "film's_atoms_within_4_Å_of_that_centre": "H -1.51 -0.79 -1.59; O 0.79 -1.01 2.11; H -0.31 -1.95 -2.17; C -1.37 -1.84 -1.89; O 1.33 2.19 -1.53; O -0.55 -2.83 0.80; N 0.80 2.88 0.91; O -1.22 2.67 -1.08; Si 0.31 3.15 -0.71; Si -1.70 -2.88 -0.35; Si 0.10 -2.50 2.25; Si 2.04 -0.39 2.93; H -1.48 1.88 2.74; H 0.15 3.28 1.60; O -2.96 -2.19 0.48; H 0.91 0.21 -3.70; Si 2.33 2.60 1.69; N 2.81 1.10 2.47"}}, "barrier_to_diffusion_eV": {"r²SCAN+rVV10": 0.45, "rev-vdW-DF2": 0.52, "PBE0-D3(BJ)": 0.48, "r²SCAN": 0.45}, "the_step_across_that_top_in_r²SCAN+rVV10": {"gas's_move_Å": 2.2, "film's_largest_move_Å": 0.1, "smallest_ring_found_that_the_gas_passes_through": "Si₈CN₂O₅", "top_above_the_minima_on_its_two_sides,_at_the_relaxations'_settings_eV": [0.13, 0.1]}}, "cell 2": {"search": "The potential tried 72 windows and relaxed 39 hops among 22 sites, in 28,592 force calls. The path repeats after 11.8 Å. DFT was run at 2 of its 9 tops, and at 2 of rival paths.", "highest_top": {"energy_above_the_free_gas_eV": {"r²SCAN+rVV10": 0.58, "rev-vdW-DF2": 0.76, "PBE0-D3(BJ)": 0.68, "r²SCAN": 0.97}, "r²SCAN+rVV10": {"it_is": "a converged saddle", "zero-point_energy_above_the_free_gas's_eV": 0.04, "gas's_wavenumbers_per_cm": [80, 160, 220, 250, 610, 640, 1350, 2410], "gas's_bonds_Å": [1.166, 1.17], "nearest_contacts_Å": "O···H 2.06, O···H 2.17, O···O 2.59, C···O 2.60, O···H 2.70, C···O 2.84", "gas's_Bader_charge": -0.03, "from_its_centre_to_the_untouched_film's_nearest_atom_Å": 1.48, "film's_largest_move_Å": "H 1.18", "film's_strain_energy_eV": 0.51, "film's_bonds_changed": "none", "gas's_atoms_from_its_centre_Å": "C 0.00 0.00 -0.01; O 1.17 -0.04 0.04; O -1.17 0.04 -0.03", "film's_atoms_within_4_Å_of_that_centre": "H -0.95 -2.11 0.13; H -1.33 1.00 -1.85; O 0.32 -0.50 2.52; O 0.28 -1.79 -2.19; C -0.38 -2.85 0.70; H -1.24 2.26 1.51; C -0.74 1.76 -2.34; O 1.86 0.75 -2.33; N -1.21 1.69 2.35; Si 0.32 -2.12 2.30; Si 0.22 1.05 2.99; O -0.36 3.45 0.25; O 1.60 1.82 2.63; Si -0.54 3.31 -1.37; Si 0.67 1.12 -3.39; O -2.05 -0.89 -2.95; Si 1.84 -2.34 -2.27; H -1.19 -3.48 1.11; O 1.89 -2.45 2.40; Si -0.72 -1.68 -3.52; O 3.13 -1.38 -2.06"}}, "barrier_to_diffusion_eV": {"r²SCAN+rVV10": 1.12, "rev-vdW-DF2": 1.26, "PBE0-D3(BJ)": 1.2, "r²SCAN": 1.21}, "the_step_across_that_top_in_r²SCAN+rVV10": {"gas's_move_Å": 3.4, "film's_largest_move_Å": 1.3, "smallest_ring_found_that_the_gas_passes_through": "Si₉C₃NO₅", "larger_ring_found_around_the_gas_at_the_top": "Si₁₀C₃O₇", "top_above_the_minima_on_its_two_sides,_at_the_relaxations'_settings_eV": [0.2, 0.8]}}, "cell 3": {"search": "The potential tried 71 windows and relaxed 12 hops among 11 sites, in 16,301 force calls. The path repeats after 11.6 Å. DFT was run at 1 of its 9 tops, and at 0 of rival paths.", "highest_top": {"energy_above_the_free_gas_eV": {"r²SCAN+rVV10": 1.02, "rev-vdW-DF2": 1.26, "PBE0-D3(BJ)": 1.08, "r²SCAN": 1.41}, "r²SCAN+rVV10": {"it_is": "a converged saddle", "zero-point_energy_above_the_free_gas's_eV": 0.04, "gas's_wavenumbers_per_cm": [120, 160, 270, 280, 560, 620, 1340, 2390], "gas's_bonds_Å": [1.168, 1.171], "nearest_contacts_Å": "C···H 2.35, O···H 2.42, C···N 2.50, O···O 2.57, O···H 2.58, O···O 2.66", "gas's_Bader_charge": -0.06, "from_its_centre_to_the_untouched_film's_nearest_atom_Å": 1.86, "film's_largest_move_Å": "H 1.23", "film's_strain_energy_eV": 0.49, "film's_bonds_changed": "none", "gas's_atoms_from_its_centre_Å": "C -0.03 0.00 -0.02; O 0.11 1.13 -0.28; O -0.09 -1.13 0.29", "film's_atoms_within_4_Å_of_that_centre": "H 0.67 -0.39 -2.23; N -2.51 0.21 0.12; H 0.51 -0.21 2.63; Si -2.10 0.99 1.56; O -0.80 1.77 2.13; O 2.44 -1.57 0.31; H -2.76 0.85 -0.63; C 1.17 0.46 -2.68; Si 2.70 -0.20 1.24; H 0.46 1.28 -2.67; O -2.07 -1.83 -1.46; N 3.04 1.02 0.02; C 1.55 0.08 2.83; Si -2.98 -1.39 -0.21; Si 2.61 1.13 -1.73; O 1.39 -2.46 -2.16; O -2.36 -0.13 2.71; N -2.70 -2.35 1.18; Si 2.48 -2.70 -0.91; O 2.18 2.70 -1.89; O -2.91 2.37 1.34"}}, "barrier_to_diffusion_eV": {"r²SCAN+rVV10": 1.63, "rev-vdW-DF2": 1.82, "PBE0-D3(BJ)": 1.65, "r²SCAN": 1.71}, "the_step_across_that_top_in_r²SCAN+rVV10": {"gas's_move_Å": 4.4, "film's_largest_move_Å": 0.9, "smallest_ring_found_that_the_gas_passes_through": "Si₈C₂NO₅", "top_above_the_minima_on_its_two_sides,_at_the_relaxations'_settings_eV": [1.21, 0.21]}}, "cell 4": {"search": "The potential tried 72 windows and relaxed 36 hops among 20 sites, in 21,593 force calls. The path repeats after 11.8 Å. DFT was run at 1 of its 5 tops, and at 2 of rival paths.", "highest_top": {"energy_above_the_free_gas_eV": {"r²SCAN+rVV10": -0.05, "rev-vdW-DF2": 0.14, "PBE0-D3(BJ)": 0.03, "r²SCAN": 0.26}, "r²SCAN+rVV10": {"it_is": "a converged saddle", "zero-point_energy_above_the_free_gas's_eV": 0.03, "gas's_wavenumbers_per_cm": [120, 140, 150, 170, 620, 640, 1350, 2410], "gas's_bonds_Å": [1.167, 1.17], "nearest_contacts_Å": "C···H 2.32, C···O 2.61, O···O 2.79, O···H 2.83, O···O 2.88, C···C 2.97", "gas's_Bader_charge": -0.03, "from_its_centre_to_the_untouched_film's_nearest_atom_Å": 2.17, "film's_largest_move_Å": "H 0.15", "film's_strain_energy_eV": 0.06, "film's_bonds_changed": "none", "gas's_atoms_from_its_centre_Å": "C -0.01 0.00 0.00; O 0.35 -0.17 -1.10; O -0.34 0.17 1.10", "film's_atoms_within_4_Å_of_that_centre": "H 2.07 0.69 0.76; O -1.58 -2.08 -0.01; C 2.70 -0.08 1.23; N 1.35 -2.80 0.47; O 0.70 3.05 0.32; O -0.62 2.43 -1.90; O -1.78 2.52 0.70; Si -0.39 -3.17 0.25; Si -0.77 3.14 -0.41; H 2.37 -0.19 2.27; Si 2.78 -1.72 0.41; Si -3.15 -1.65 0.24; O -3.03 -1.13 1.79; O 3.33 -1.49 -1.13; O -3.72 -0.59 -0.85; H 2.05 -0.05 -3.36"}}, "barrier_to_diffusion_eV": {"r²SCAN+rVV10": 0.48, "rev-vdW-DF2": 0.58, "PBE0-D3(BJ)": 0.52, "r²SCAN": 0.49}, "the_step_across_that_top_in_r²SCAN+rVV10": {"gas's_move_Å": 4.6, "film's_largest_move_Å": 0.4, "smallest_ring_found_that_the_gas_passes_through": "Si₁₁CN₃O₇", "top_above_the_minima_on_its_two_sides,_at_the_relaxations'_settings_eV": [0.4, 0.32]}}, "cell 5": {"search": "The potential tried 71 windows and relaxed 19 hops among 32 sites, in 18,758 force calls. The path repeats after 11.4 Å. DFT was run at 2 of its 5 tops, and at 0 of rival paths.", "highest_top": {"energy_above_the_free_gas_eV": {"r²SCAN+rVV10": 1.68, "rev-vdW-DF2": 1.9, "PBE0-D3(BJ)": 1.78, "r²SCAN": 2.07}, "r²SCAN+rVV10": {"it_is": "a converged saddle", "zero-point_energy_above_the_free_gas's_eV": 0.05, "gas's_wavenumbers_per_cm": [150, 180, 240, 370, 610, 630, 1350, 2410], "gas's_bonds_Å": [1.167, 1.169], "nearest_contacts_Å": "O···O 2.40, C···O 2.44, O···O 2.44, O···O 2.49, C···O 2.54, O···Si 2.77", "gas's_Bader_charge": -0.05, "from_its_centre_to_the_untouched_film's_nearest_atom_Å": 1.93, "film's_largest_move_Å": "H 1.35", "film's_strain_energy_eV": 0.85, "film's_bonds_changed": "none", "gas's_atoms_from_its_centre_Å": "C 0.00 -0.01 0.00; O -0.20 -0.05 -1.15; O 0.20 0.06 1.15", "film's_atoms_within_4_Å_of_that_centre": "O -1.69 -1.76 0.12; O 0.86 -2.17 -0.76; O 2.48 0.28 -0.46; O 0.56 2.27 -1.09; Si -0.50 -2.81 -0.16; Si 2.10 1.79 -1.02; O -2.14 1.45 -1.53; Si -0.95 2.57 -1.64; O -0.64 2.62 1.96; Si -3.12 -1.18 0.62; O -2.90 -0.26 1.95; H 0.58 -3.05 1.97; Si 2.23 -2.71 -1.44; Si -1.94 3.20 1.05; O 2.88 2.61 0.16; O -1.49 3.57 -0.47; C -0.08 -3.68 1.37; Si -3.60 1.41 -0.77; N -3.93 -0.24 -0.57; Si 3.82 -0.41 -1.07"}}, "barrier_to_diffusion_eV": {"r²SCAN+rVV10": 2.21, "rev-vdW-DF2": 2.36, "PBE0-D3(BJ)": 2.27, "r²SCAN": 2.3}, "the_step_across_that_top_in_r²SCAN+rVV10": {"gas's_move_Å": 4.2, "film's_largest_move_Å": 1.3, "smallest_ring_found_that_the_gas_passes_through": "Si₇N₂O₅", "larger_ring_found_around_the_gas_at_the_top": "Si₈CNO₆", "top_above_the_minima_on_its_two_sides,_at_the_relaxations'_settings_eV": [2.15, 0.24]}}}, "notes_on_the_results": {"doubts": ["The gas broke up or bonded to the film in 78 of the learned potential's 792 relaxations to a site. Those runs are left out. Many starts force it into tight places, so that share isn't a likelihood. Such a reaction could hold it more tightly, or carry it through in another form. A path also has to go round any hop in which it reacts, which can make the barrier far higher."]}, "run_times": ["r²SCAN+rVV10 relaxation and vibrations of the free gas, in VASP (3 atoms): 608 s on 16 vCPUs (Intel Xeon).", "single points in r²SCAN+rVV10, then rev-vdW-DF2, then r²SCAN, then PBE0-D3(BJ), in VASP, 16 runs (3 to 125 atoms): 222 to 1,680 s each on 16 vCPUs (AMD EPYC, Intel Xeon).", "r²SCAN+rVV10 relaxation of the film alone, in VASP, 8 runs (122 atoms): 182 to 1,173 s each on 16 vCPUs (AMD EPYC, Intel Xeon).", "the search for sites and paths with the learned potential PET-MAD-S 1.6, 5 runs (125 atoms): 1,640 to 6,429 s each on 16 vCPUs (AMD EPYC).", "r²SCAN+rVV10 relaxation of the gas at a site, in VASP, 18 runs (125 atoms): 186 to 749 s each on 16 vCPUs (AMD EPYC, Intel Xeon).", "r²SCAN+rVV10 search for the saddle at a top, in VASP, 13 runs (125 atoms): 354 to 861 s each on 16 vCPUs (AMD EPYC, Intel Xeon).", "r²SCAN+rVV10 relaxations from both sides of the highest top, in VASP, 5 runs (125 atoms): 820 to 2,350 s each on 16 vCPUs (AMD EPYC).", "single points in r²SCAN+rVV10, in VASP, 10 runs (122 atoms): 219 to 449 s each on 16 vCPUs (AMD EPYC, Intel Xeon).", "r²SCAN+rVV10 vibrations of the gas in the held film, in VASP, 10 runs (125 atoms): 891 to 2,031 s each on 16 vCPUs (AMD EPYC, Intel Xeon)."]}